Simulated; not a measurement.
{"film": "amorphous InGaZnO₄ (cooled at 270 K/ps)", "defect": "one H in an oxygen vacancy", "method": "Plane-wave PAW DFT in VASP 6.6.1, with the potentials In_d, Ga_d_GW, Zn, O and H, at 450 eV, in a periodic amorphous cell of about 72 metal atoms, made self-consistent at the one k-point (¼, ¼, ¼). Each run begins with a rough one in PBEsol, which in a charged cell gives a BRMIX warning, as it starts from neutral atoms. Every run is a single point at a structure that r²SCAN relaxed in our DFT code, in a cell that a learned potential had quenched. A defect's structure is a minimum from a search about one site. It needn't be the lowest there, nor its charge the stable one. The cell has one defect for about 100 O, and a uniform background cancels any charge. Its O are matched to the perfect film's by the least movement, which also names any vacant site, and a distance from the defect is from the nearest of that site and its H. r²SCAN and LAK are meta-GGAs, and HSE06 is a screened hybrid. A quadrupole coupling, as NMR sees it, is C_Q = eQV_zz/h, where V_zz is the largest principal value in size of the electric field gradient at the nucleus, with the atoms at rest and no spin. η is that tensor's asymmetry, from 0 to 1, and near 1 the sign of C_Q means little. Q is 2.85783 for ²H, −25.58 for ¹⁷O, 772 for ¹¹⁵In, 107 for ⁷¹Ga and 122 for ⁶⁷Zn, in mb (Pyykkö, Mol. Phys. 116, 1328, 2018), the last good to 8%. The cores are frozen, so their polarisation is left out. The atoms described are any H, any hydroxyl's O, the nearest metal to any H on metal and, where electrons are trapped, the nearby metal or pair of metals whose spheres gain most s electrons in r²SCAN. Beside an H, those must also match the metals that hold the electrons in our DFT code. If that leaves no O or no metal, the most changed one is added, which is that within 4 Å whose 1s level the defect moves most, up or down. In, Ga and Zn count as bonded to O within 2.65, 2.35 and 2.5 Å, and to H within 2.45, 2.2 and 2.25, and H to O within 1.3.", "film's_making": "The film is modelled by 8 cubic, periodic and stoichiometric cells of 168 atoms, with no surface and no hydrogen of their own. A learned potential cooled each from a melt, at 270 K/ps from 1,900 to 700 K, at no pressure. r²SCAN relaxed the cells to zero pressure, though a cube keeps a shear stress of about 1 GPa, and aged them: it put a vacancy (neutral, and +2) or a proton at each O, or a hydride beside each metal atom, relaxed, undid that and relaxed again, and kept any form that was over 0.04 eV lower with no O–O or metal–metal bond. A wider search can still find lower ones. A sputtered or ALD film isn't made so, and its structure may differ.", "known_errors": "Against PySCF's r²SCAN with all electrons in 11 small molecules, the gradients at In, Ga and Zn were on average 10 to 12% too small with the usual potentials, and 2 to 4% with semicore ones, which free the next s and p shells. With either they were about 4% too small at O, and 3% too large at H. In four cells of amorphous InGaZnO₄, semicore potentials raised In's by 10%, Ga's by 9% and Zn's by 4%. No value here is corrected for that. In five defects' cells with the usual potentials, a cutoff of 600 eV or four k-points moved an element's in r²SCAN by under 1% on average. No larger cell was tried, and no second code has repeated a film.", "lab_check": "Against seven measured couplings of Zn, Ga and O in crystalline oxides and hydroxides, r²SCAN's median miss was 20%, which misses our bar of 15%, LAK's 20% and HSE06's 18%. r²SCAN's were 20 to 26% too small at three Ga, 43% at the one Zn, and up to 17% too large at three O. With semicore potentials, which we tried afterwards, its median miss was 18%. We found none at In or H, or in a film.", "series": "Quadrupole couplings: single H atoms in oxygen vacancies in amorphous InGaZnO₄ (cooled at 270 K/ps)", "cell": {"name": "cell 8, site 156", "atoms_with_no_defect": "In24 Ga24 Zn24 O96", "side_Å": 12.96, "film's_density_g/cm³": 5.75}, "charge": "+1", "hydrogen_is": "H on metal", "metals_about_the_vacant_site_in_the_perfect_film": "In2Zn2", "atoms_within_4_Å_of_the_defect_or_described_below,_by_their_numbers_in_this_cell,_xyz_in_Å": "the vacant site: 0.24 0.01 -0.29; H 167: 0.00 0.00 0.00; Zn 67: 0.34 -1.27 1.01; Zn 55: -1.42 -0.20 -0.94; O 103: 2.65 -0.15 -1.03; O 139: -0.95 2.39 0.27; O 130: -0.56 -1.00 -2.54; In 6: 0.89 2.52 -0.80; In 16: 1.36 -1.74 -1.98; O 119: -2.64 -0.29 0.58; Ga 24: -1.95 1.29 1.42; O 73: 0.56 -2.73 -0.32; Ga 35: 2.86 0.34 0.74; O 111: 0.63 1.63 -2.61; O 140: 2.04 -0.93 1.77; O 110: 2.26 2.06 0.68; O 127: -0.99 0.73 2.86; O 165: -0.97 -2.11 2.22; O 145: -2.36 0.90 -2.31; Ga 41: -0.82 0.78 -3.54; Zn 50: -2.71 -2.51 1.12", "nuclei": [{"nucleus": "²H of atom 167", "is": "an H on metal", "neighbours_(and_how_many_O_each_metal_has)": "Zn at 1.66 Å (3 O), Zn at 1.71 Å (3 O); nearest O at 2.58 and 2.72 Å", "C_Q_MHz": {"r²SCAN": 0.05, "LAK": 0.051, "HSE06": 0.052}, "η": {"r²SCAN": 0.64, "LAK": 0.64, "HSE06": 0.66}}, {"nucleus": "¹⁷O of atom 73", "is": "the most changed O within 4 Å", "neighbours_(and_how_many_O_each_metal_has)": "Ga at 1.85 Å (5 O), Zn at 1.99 Å (3 O), In at 2.10 Å (6 O)", "from_the_defect_Å": 2.76, "in_the_perfect_film": "Ga at 1.82 Å (5 O), Zn at 2.03 Å (4 O), In at 2.11 Å (6 O)", "moved_from_there_Å": 0.08, "in_the_perfect_film_in_r²SCAN": {"C_Q_MHz": 2.38, "η": 0.93}, "C_Q_MHz": {"r²SCAN": 2.74, "LAK": 2.5, "HSE06": 2.93}, "η": {"r²SCAN": 0.79, "LAK": 0.85, "HSE06": 0.77}}, {"nucleus": "⁶⁷Zn of atom 67", "is": "the nearest metal to an H on metal", "neighbours": "O at 1.89, 1.97 and 1.99 Å; H at 1.66 Å; nearest metal Zn at 2.84 Å", "from_the_defect_Å": 1.66, "in_the_perfect_film": "O at 1.89, 1.93, 1.95 and 2.03 Å; nearest metal In at 3.04 Å", "moved_from_there_Å": 0.17, "in_the_perfect_film_in_r²SCAN": {"C_Q_MHz": 19.1, "η": 0.35}, "C_Q_MHz": {"r²SCAN": 10.4, "LAK": 10.8, "HSE06": 11.0}, "η": {"r²SCAN": 0.84, "LAK": 0.75, "HSE06": 0.82}}], "other_atoms_within_4_Å": {"columns": "the atom (and its neighbours), its distance from the defect in Å, C_Q in MHz in the perfect film in r²SCAN, the same here in r²SCAN, LAK and HSE06, and η here in r²SCAN", "rows": ["Zn 55 (3 O and 1 H, was 4 O) 1.71 33.7 35.5 36.2 36.1 0.37", "O 103 (InGa2) 2.52 -3.80 4.73 4.42 4.95 0.40", "O 139 (InGaZn) 2.58 5.24 5.35 4.91 5.62 0.92", "O 130 (In2GaZn) 2.59 2.42 3.02 2.84 3.16 0.06", "In 6 (5 O) 2.64 -230 295 293 309 0.68", "In 16 (6 O) 2.68 -219 329 327 346 0.67", "O 119 (GaZn3) 2.72 -2.91 -2.84 -2.70 -2.99 0.93", "Ga 24 (4 O) 2.74 -10.5 -11.9 -11.9 -12.3 0.52", "Ga 35 (4 O) 2.83 -19.2 -17.1 -17.0 -17.9 0.36", "O 111 (InGaZn) 2.85 4.96 -5.56 -5.22 -5.80 0.92", "O 140 (Ga2Zn) 2.86 4.61 4.64 4.30 4.80 0.30", "O 110 (InGaZn) 3.03 5.21 5.39 4.90 5.65 0.42", "O 127 (Ga2Zn) 3.11 4.35 4.44 4.14 4.61 0.72", "O 165 (Ga2Zn2) 3.21 -2.09 -2.28 -2.19 -2.37 0.46", "O 145 (In2GaZn) 3.41 -2.57 -2.01 -1.86 -2.09 0.67", "Ga 41 (6 O) 3.51 -7.2 8.7 8.8 8.8 0.91", "Zn 50 (5 O) 3.86 -18.9 -17.7 -18.1 -18.3 0.89"]}, "run_times": ["r²SCAN ground state, with core levels and field gradients, in VASP, 2 runs (168 atoms): 765 to 768 s each on 16 vCPUs (AMD EPYC, Intel Xeon).", "LAK ground state, with core levels and field gradients, in VASP (168 atoms): 699 s on 16 vCPUs (Intel Xeon).", "HSE06 ground state, with core levels and field gradients, in VASP (168 atoms): 3,048 s on 16 vCPUs (AMD EPYC)."]}